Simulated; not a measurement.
{"material": "amorphous SiO₂/largely crystalline HfO₂ with an oxide layer of 75% Lu and 25% La", "family": "dipole layers between amorphous silica and largely crystalline hafnia", "design": {"dopant": "La", "codopant": "Lu", "share": 75}, "added_cations_1e14_per_cm2": {"La": 1.81, "Lu": 5.44}, "method": "Learned potentials made this structure. NEP89 quenched the two films, and PET-MAD relaxed them, and then, with every mass set to 25 u, melted the middle of the stack at 5000 K, held it at 3200 K for 4.5 ps, cooled it to 1400 K in 9 ps and then to 100 K, and relaxed it. r²SCAN at 500 eV (PAW, Γ point, dipole correction) then relaxed it for up to 12 steps, towards 0.12 eV/Å. Atoms tagged 0 stayed where the potentials put them, and those tagged 2 moved as one body. The undoped stacks' and crystalline oxides' values were calculated beforehand in the DFT code, with the same PAW files. A threshold shift is the vacuum step of a blank, which is the same stack with a layer of HfO₂, less this stack's.", "check_against_measurements": "This method missed its check: for six elements, differences between mean shifts were 0.32 V off, where 0.25 was allowed and predicting no change gives 0.44. That supports a large change's direction, and not its size. The other quantities are unchecked. No measured shift was compared for Lu.", "limits": "There is no silicon channel, gate metal or fixed charge, and the layer was put at the interface by hand. The potentials have no explicit long-range electrostatics. PET-MAD's energies favour large dipoles more than r²SCAN's do, so it probably exaggerates differences between layers. The slab's free faces can set its gap. The melt's height is fixed by an assumed volume for each oxide, which the added thickness mostly repeats.", "note": "This is one small glass. Its step scatters from glass to glass by 0.6 to 1.2 V, depending on the layer, so only the mean of many is a prediction. A state's shares are as the DFT code divides it among the atoms, and another division would give other shares.", "zero_of_the_shifts": "The blank only adds HfO₂ to HfO₂, which should shift nothing, yet its vacuum step lies 0.26 ± 0.05 V from that of the stack with no layer, for an unknown cause. So the zero of these shifts is unsure by about that much, and those from the blank were mostly more negative than the measured ones.", "threshold_shift_of_all_cells_V": {"mean": -0.294, "standard_error": 0.073, "cells": 128, "mean_from_the_stack_with_no_layer": -0.029}, "r2SCAN": {"vacuum_step_hafnia_less_silica_eV": -1.706, "slab_gap_eV": 3.93, "highest_filled_state_shares": {"Si": 0.01, "O": 0.9, "Hf": 0.03, "Lu": 0.05, "La": 0.01}, "lowest_empty_state_shares": {"Si": 0.0, "O": 0.39, "Hf": 0.6, "Lu": 0.0, "La": 0.0}, "threshold_shift_V": -0.269, "largest_force_left_eV_per_angstrom": 0.208, "dopants": {"La": {"effective_coordination_number": 5.66, "oxygen_bond_angstrom": 2.503, "share_of_its_oxygens_on_Si": 0.17, "share_of_its_oxygens_on_Hf": 0.67}, "Lu": {"effective_coordination_number": 5.17, "oxygen_bond_angstrom": 2.214, "share_of_its_oxygens_on_Si": 0.5, "share_of_its_oxygens_on_Hf": 0.5}}, "Si_O_Si_bridges": 42, "oxygens_on_one_Si": 12, "O_O_bonds": 0}, "structure_from_the_learned_potentials": {"cell_angstrom": [10.5, 10.5, 29.0], "elements": "Si Si O O O Si O Si Si O O Si O O Si O O O O O O Si O O Si Si Si Si O O O Si O O O O Si O Si O O O O O Si O O O Si O O Si O Si O O Si O O O Si O Si O O O O O Si O Si O O O O Hf O Hf O Hf O O Hf O Hf Hf O O Hf O O O Hf O Hf O Hf O O O Hf O Hf O Hf Hf O Hf O O O O O O O O O O O O Hf O O O O Hf Hf O O Hf O O O Hf Hf Hf O Hf O O Hf O O O Lu O La O O Lu O Lu Lu Lu O O La O O O O O O Lu", "tags": "01101100010001111011011010111101100111011111110010010011101000001100010021211111222212222112121221111122111221211121212122121212122221222111221111111111111111111111", "positions_angstrom": [[5.265, 9.789, 6.138], [7.459, 5.823, 9.132], [5.033, 7.749, 11.883], [4.364, 3.748, 6.543], [8.5, 5.234, 10.242], [0.923, 1.361, 13.553], [2.082, 4.79, 7.194], [4.171, 7.804, 8.152], [0.012, 1.104, 6.865], [3.373, 9.615, 11.883], [4.382, 6.175, 7.871], [0.307, 8.926, 5.874], [2.952, 1.602, 7.348], [8.195, 1.876, 12.836], [9.003, 8.472, 11.344], [8.998, 4.543, 13.467], [5.43, 4.772, 15.956], [5.263, 8.869, 7.516], [10.046, 3.417, 11.19], [5.854, 0.302, 11.869], [6.665, 4.502, 8.664], [3.566, 8.119, 11.269], [1.799, 2.926, 9.088], [0.81, 10.486, 5.977], [8.64, 0.402, 13.175], [8.231, 9.89, 6.111], [0.985, 6.91, 12.67], [6.374, 6.853, 11.548], [4.402, 10.096, 14.942], [1.386, 0.802, 12.101], [0.596, 0.721, 8.363], [3.88, 4.934, 16.363], [0.623, 2.934, 13.496], [3.448, 6.298, 5.502], [4.139, 8.991, 5.212], [7.588, 7.871, 11.981], [2.782, 0.532, 11.372], [8.211, 2.736, 9.375], [2.056, 1.378, 8.681], [2.362, 7.24, 11.816], [9.131, 8.295, 9.728], [1.026, 7.282, 14.21], [6.435, 6.796, 9.911], [5.378, 2.459, 13.462], [9.344, 3.89, 9.836], [3.705, 1.809, 11.678], [1.498, 8.148, 5.083], [10.365, 4.466, 8.67], [10.314, 4.085, 12.685], [6.758, 9.815, 5.452], [2.825, 8.132, 7.293], [6.565, 3.034, 9.352], [8.307, 6.558, 7.963], [2.994, 7.885, 5.686], [3.788, 8.073, 9.683], [2.705, 0.414, 9.769], [5.304, 1.772, 11.97], [8.932, 0.849, 6.502], [10.27, 7.713, 11.95], [9.318, 9.075, 5.184], [3.603, 5.219, 6.763], [0.397, 2.699, 6.755], [4.455, 2.186, 7.15], [5.073, 0.924, 6.313], [6.112, 2.864, 10.948], [0.819, 5.32, 12.434], [5.297, 2.321, 8.549], [10.45, 8.149, 7.292], [1.056, 3.74, 7.863], [9.362, 2.027, 19.942], [9.045, 8.014, 8.121], [8.076, 9.159, 7.544], [2.228, 5.787, 23.858], [4.004, 9.93, 18.343], [9.224, 5.787, 23.854], [5.763, 8.702, 18.756], [3.104, 6.288, 15.969], [4.027, 6.03, 19.762], [10.134, 0.42, 13.946], [7.599, 1.024, 19.83], [9.217, 2.977, 23.914], [2.223, 0.536, 23.864], [0.475, 1.828, 23.492], [0.479, 0.575, 21.908], [2.266, 8.715, 18.644], [9.23, 9.666, 22.394], [9.229, 0.538, 23.865], [0.474, 3.301, 22.105], [3.976, 7.076, 23.49], [5.842, 1.934, 16.317], [5.656, 4.645, 20.222], [5.725, 8.226, 23.917], [7.311, 5.804, 19.749], [5.721, 0.536, 23.85], [4.022, 0.867, 19.785], [7.484, 0.569, 21.908], [2.227, 4.414, 22.386], [9.255, 5.108, 20.056], [0.97, 4.916, 17.956], [9.242, 1.705, 16.123], [2.327, 3.322, 18.385], [5.706, 9.999, 20.321], [9.221, 4.412, 22.388], [7.462, 5.823, 21.908], [0.659, 5.891, 19.726], [5.81, 3.112, 17.977], [7.588, 2.196, 18.11], [5.719, 4.416, 22.39], [2.228, 2.979, 23.914], [0.269, 7.481, 18.474], [2.226, 8.229, 23.916], [9.327, 5.846, 16.261], [2.257, 2.018, 20.013], [7.416, 10.105, 18.368], [7.48, 8.547, 22.105], [3.987, 4.785, 18.077], [5.721, 5.784, 23.868], [9.237, 9.906, 20.232], [3.964, 0.567, 21.902], [2.284, 4.616, 20.17], [5.727, 9.658, 22.387], [5.718, 2.977, 23.914], [2.287, 7.16, 20.001], [3.977, 8.543, 22.097], [7.581, 10.185, 14.22], [3.971, 1.827, 23.484], [9.228, 8.876, 18.431], [3.973, 3.291, 22.089], [5.77, 1.99, 19.796], [7.475, 7.076, 23.492], [0.479, 8.547, 22.095], [0.48, 5.824, 21.903], [7.468, 3.297, 22.095], [0.524, 0.963, 19.816], [0.479, 7.08, 23.486], [2.228, 9.665, 22.388], [3.98, 5.82, 21.906], [4.129, 8.31, 15.959], [7.136, 4.809, 17.99], [3.934, 2.135, 18.118], [7.471, 1.83, 23.486], [9.231, 8.227, 23.917], [5.304, 7.544, 14.586], [6.353, 5.502, 12.332], [7.179, 3.692, 12.959], [8.925, 10.002, 11.835], [7.18, 6.499, 16.03], [4.04, 7.499, 18.194], [7.749, 7.457, 18.586], [0.852, 6.731, 16.192], [6.001, 8.554, 16.768], [4.075, 1.794, 15.158], [7.525, 0.521, 16.335], [5.745, 9.349, 13.421], [5.717, 7.156, 20.072], [3.006, 3.577, 16.114], [9.374, 3.617, 17.397], [9.239, 9.393, 16.54], [0.82, 2.095, 17.856], [1.923, 1.102, 14.802], [2.053, 8.669, 16.597], [0.559, 10.066, 18.336], [2.241, 9.97, 20.276], [0.374, 0.368, 16.279]]}, "structure_after_r2SCAN": {"cell_angstrom": [10.5, 10.5, 29.0], "elements": "Si Si O O O Si O Si Si O O Si O O Si O O O O O O Si O O Si Si Si Si O O O Si O O O O Si O Si O O O O O Si O O O Si O O Si O Si O O Si O O O Si O Si O O O O O Si O Si O O O O Hf O Hf O Hf O O Hf O Hf Hf O O Hf O O O Hf O Hf O Hf O O O Hf O Hf O Hf Hf O Hf O O O O O O O O O O O O Hf O O O O Hf Hf O O Hf O O O Hf Hf Hf O Hf O O Hf O O O Lu O La O O Lu O Lu Lu Lu O O La O O O O O O Lu", "tags": "01101100010001111011011010111101100111011111110010010011101000001100010021211111222212222112121221111122111221211121212122121212122221222111221111111111111111111111", "positions_angstrom": [[5.265, 9.789, 6.138], [7.483, 5.804, 9.13], [5.213, 7.756, 11.95], [4.364, 3.748, 6.543], [8.544, 5.253, 10.226], [1.321, 1.565, 13.397], [2.082, 4.79, 7.194], [4.171, 7.804, 8.152], [0.012, 1.104, 6.865], [3.483, 9.652, 11.843], [4.382, 6.175, 7.871], [0.307, 8.926, 5.874], [2.952, 1.602, 7.348], [8.47, 1.993, 12.988], [9.2, 8.542, 11.299], [9.156, 4.681, 13.653], [6.371, 4.688, 15.435], [5.263, 8.869, 7.516], [10.058, 3.504, 11.26], [6.2, 0.281, 11.756], [6.665, 4.502, 8.664], [3.763, 8.155, 11.282], [1.796, 2.921, 9.094], [0.81, 10.486, 5.977], [9.07, 0.527, 13.048], [8.231, 9.89, 6.111], [1.205, 6.995, 12.619], [6.542, 6.816, 11.579], [5.092, 9.988, 14.858], [1.675, 1.158, 11.877], [0.596, 0.721, 8.363], [4.87, 4.898, 16.032], [0.818, 3.094, 13.53], [3.448, 6.298, 5.502], [4.139, 8.991, 5.212], [7.793, 7.882, 11.945], [3.014, 0.573, 11.227], [8.29, 2.751, 9.296], [2.056, 1.378, 8.681], [2.561, 7.213, 11.732], [9.26, 8.282, 9.711], [1.457, 7.372, 14.144], [6.506, 6.797, 9.946], [5.564, 2.324, 13.383], [9.369, 3.899, 9.858], [4.054, 1.763, 11.392], [1.498, 8.148, 5.083], [10.365, 4.466, 8.67], [10.398, 4.184, 12.726], [6.758, 9.815, 5.452], [2.825, 8.132, 7.293], [6.628, 3.021, 9.311], [8.307, 6.558, 7.963], [2.994, 7.885, 5.686], [3.944, 8.1, 9.696], [2.783, 0.351, 9.656], [5.592, 1.733, 11.849], [8.932, 0.849, 6.502], [10.475, 7.879, 12.01], [9.318, 9.075, 5.184], [3.603, 5.219, 6.763], [0.397, 2.699, 6.755], [4.455, 2.186, 7.15], [5.073, 0.924, 6.313], [6.32, 2.871, 10.91], [0.856, 5.438, 12.404], [5.297, 2.321, 8.549], [10.45, 8.149, 7.292], [1.056, 3.74, 7.863], [10.404, 2.092, 19.617], [9.045, 8.014, 8.121], [8.076, 9.159, 7.544], [3.305, 5.89, 23.615], [5.04, 9.902, 18.134], [10.301, 5.89, 23.612], [6.84, 8.713, 18.552], [4.076, 6.261, 15.711], [5.1, 6.031, 19.502], [10.606, 0.497, 13.698], [8.63, 1.089, 19.587], [10.294, 3.08, 23.671], [3.3, 0.639, 23.621], [1.552, 1.931, 23.249], [1.556, 0.678, 21.666], [3.289, 8.725, 18.454], [10.307, 9.769, 22.152], [10.306, 0.641, 23.623], [1.551, 3.404, 21.863], [5.053, 7.179, 23.247], [6.797, 1.957, 15.976], [6.706, 4.679, 19.991], [6.802, 8.329, 23.674], [8.366, 5.791, 19.472], [6.798, 0.639, 23.608], [5.052, 0.888, 19.532], [8.56, 0.672, 21.665], [3.304, 4.517, 22.144], [10.308, 5.126, 19.842], [2.018, 4.912, 17.75], [10.234, 1.501, 16.075], [3.361, 3.336, 18.133], [6.769, 10.063, 20.077], [10.298, 4.515, 22.146], [8.539, 5.926, 21.665], [1.718, 5.894, 19.506], [6.806, 3.105, 17.677], [8.549, 2.196, 17.843], [6.796, 4.519, 22.148], [3.305, 3.082, 23.672], [1.286, 7.474, 18.309], [3.303, 8.332, 23.673], [10.39, 5.748, 16.151], [3.324, 2.063, 19.775], [8.487, 10.113, 18.196], [8.557, 8.65, 21.862], [5.108, 4.765, 17.742], [6.798, 5.887, 23.626], [10.316, 9.997, 20.014], [5.041, 0.67, 21.66], [3.387, 4.656, 19.923], [6.804, 9.761, 22.144], [6.795, 3.08, 23.672], [3.355, 7.177, 19.765], [5.054, 8.646, 21.854], [8.194, 10.137, 14.122], [5.048, 1.93, 23.241], [10.257, 8.876, 18.25], [5.05, 3.394, 21.847], [6.757, 2.039, 19.508], [8.552, 7.179, 23.249], [1.556, 8.65, 21.852], [1.557, 5.927, 21.66], [8.545, 3.4, 21.853], [1.567, 1.004, 19.548], [1.556, 7.183, 23.243], [3.304, 9.768, 22.146], [5.057, 5.923, 21.663], [5.141, 8.224, 15.867], [8.099, 4.83, 17.688], [4.92, 2.067, 17.762], [8.548, 1.933, 23.243], [10.308, 8.329, 23.675], [6.287, 7.509, 14.468], [6.585, 5.439, 12.322], [7.228, 3.759, 13.437], [9.123, 10.115, 11.679], [8.394, 6.544, 15.666], [5.102, 7.476, 17.954], [8.809, 7.468, 18.41], [1.835, 6.705, 16.051], [7.064, 8.659, 16.569], [4.752, 1.61, 15.219], [8.413, 0.441, 16.148], [6.396, 9.339, 13.25], [6.774, 7.163, 19.837], [3.906, 3.594, 15.898], [10.413, 3.518, 17.172], [10.207, 9.182, 16.32], [1.9, 2.08, 17.627], [2.494, 1.226, 14.484], [3.032, 8.621, 16.424], [1.579, 10.052, 18.104], [3.28, 10.028, 20.036], [1.303, 0.152, 15.998]]}, "run_times": ["melt and quench of 2 cells with the learned potential PET-MAD, 64 runs (164 atoms): 2,063 to 4,478 s each on 4 vCPUs (AMD EPYC, Intel Xeon).", "r²SCAN relaxation, 128 runs (164 atoms): 134 to 1,118 s each on 16 vCPUs (AMD EPYC, Intel Xeon).", "HSE06 single point, 4 runs (164 atoms): 460 to 933 s each on 16 vCPUs (AMD EPYC, Intel Xeon)."]}